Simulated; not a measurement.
{"formula": "BiIn2Te4", "space_group": "P4/nnc", "property": "effective masses", "method": {"name": "r²SCAN+rVV10 without spin–orbit coupling or phonons, as the bare bands' conductivity masses, averaged over each edge's carriers at 300 K", "program": "The DFT code and BoltzTraP2 26.3.1", "known_error": "Without spin–orbit coupling, masses in compounds of Tl, Pb, Bi, Po or At can be far off, and in our tests on two lead chalcogenides were about four times the measured ones or more."}, "notes": ["A carrier's mass is the harmonic mean over directions.", "The distance to the next band is the least at one k-point, among the states within 0.1 eV of the edge.", "Spin–orbit coupling on its heavy atoms can change the masses markedly.", "Spin–orbit coupling splits a degenerate valence top, and can make the holes' density-of-states mass lighter.", "The remaining notes are on the crystal's structure and ground state.", "Without spin–orbit coupling, the gap in r²SCAN+rVV10 of a compound of Pb, Bi or Po can be far wider than the real one, as it is in PbTe and Bi₂Te₃.", "With spin–orbit coupling a gap in r²SCAN+rVV10 is usually too narrow, so it needn't be nearer the real one than the gap without."], "caution": "The crystal's structure or ground state is in some doubt; see the notes after the results.", "values": {"electron_mass_mₑ": 0.36, "electron_masses_by_direction_mₑ": {"in the ab plane": 0.55, "along c": 0.21}, "electron_density_of_states_mass_mₑ": 0.57, "effective_density_of_conduction_states_at_300_K_per_cm3": 1.1e+19, "conduction_bottom_at": "A", "distance_to_the_next_conduction_band_eV": 0.0, "hole_mass_mₑ": 0.51, "hole_masses_by_direction_mₑ": {"in the ab plane": 0.37, "along c": 2.6}, "hole_density_of_states_mass_mₑ": 1.1, "effective_density_of_valence_states_at_300_K_per_cm3": 2.8e+19, "valence_top_at": "M", "distance_to_the_next_valence_band_eV": 0.0}, "structure": {"origin_choice": 2, "cell": {"a": 8.384, "c": 14.371}, "sites": [["Bi", "4e", 0.25, 0.25, 0.1386], ["In", "4c", 0.25, 0.75, 0.75], ["In", "4d", 0.25, 0.75, 0], ["Te", "16k", 0.0588, 0.5751, 0.1258]], "relaxed_in": "r²SCAN+rVV10", "starting_structure": "a guess, made by putting other elements into another crystal's structure, and relaxing or resizing it with learned potentials"}, "ground_state": {"method": "r²SCAN+rVV10", "program": "dft", "energy_above_hull_meV_per_atom": 0, "magnetic_order": "none"}, "notes_on_the_results": {"notes": ["Two bands meet at the conduction bottom.", "Two bands meet at the valence top.", "The remaining notes are on the crystal's structure and ground state.", "The ground state's band edges weren't searched for again with spin–orbit coupling, so its gap with that may be too wide."]}, "run_times": {"this_property": ["r²SCAN+rVV10 single point with band energies, 6 runs (28 atoms, 8 k-points): from 16 s (bands at 12 k-points) to 2.8 min (bands at 320 k-points) on 16 vCPUs (AMD EPYC), summing to 10 min.", "r²SCAN+rVV10 single point with band energies (28 atoms, 8 k-points, bands at 1 k-point): 24 s on 4 vCPUs (AMD EPYC).", "BoltzTraP2, band interpolation and Boltzmann transport (28 atoms, 8 bands, 557 irreducible k-points): 7 s on 4 vCPUs (Intel Xeon).", "Together these used 2.8 vCPU-hours."]}}